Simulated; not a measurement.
{"formula": "CaFe4Si6", "space_group": "I-42m", "property": "refractive index and optical absorption", "method": {"name": "r²SCAN by independent particles, moved to HSE06's gap, without excitons, local fields, phonons or spin–orbit coupling", "program": "dft", "known_error": "We have no test on magnets, and in our tests on 54 other crystals with direct gaps over 1.2 eV, it missed the refractive index measured below the gap by 3% on average."}, "notes": ["In a magnet one shift for all transitions is crude, and those within an ion's own shell, which colour many such crystals, are missing. Its magnetic order, with its orbitals, has less symmetry than the given structure, and so adds to any difference between polarisations. Domains, or warmth, would average that part out.", "HSE06 can open a false gap in a magnetic chalcogenide, pnictide or intermetallic compound of V, Cr, Fe, Co or Ni that is really a metal, or make a real gap far too wide: in one of our tests three times the measured one.", "The onsets share the error of HSE06's gap. In our tests on 44 magnetic insulators of 3d metals, HSE06 missed the measured gap, mostly an edge of absorption, by 0.7 eV on average, and was usually too wide.", "The remaining notes are on the crystal's structure and ground state.", "r²SCAN puts the magnetic metals Cr, Fe and Co too low in energy beside many of their compounds, so one that has been made can seem unstable, most of all where that element is among its competing phases.", "r²SCAN can choose the wrong magnetic order, or give one to a crystal that really has none."], "caution": "Some of these results are doubtful; see the notes after them.", "values": {"refractive_index_at_long_wavelengths": 5.77, "electronic_permittivity": 33.2, "refractive_index_at_589_nm": 4.09, "refractive_index_at_589_nm_by_polarisation": {"across c": 4.02, "along c": 4.27}, "birefringence_at_long_wavelengths": 0.693, "birefringence_at_589_nm": 0.606, "abbe_number": null, "onset_of_direct_absorption_at_1_per_μm_eV": 0.27, "onset_above_band_gap_eV": 0.07, "onset_of_direct_absorption_at_10_per_μm_eV": 0.61, "direct_absorption_at_589_nm_per_μm": 42, "efficiency_of_an_ideal_solar_cell_0.5_μm_thick_by_direct_absorption_percent": 1.5}, "structure": {"cell": {"a": 6.032, "c": 8.43}, "sites": [["Ca", "2a", 0, 0, 0], ["Fe", "8i", 0.1591, 0.1591, 0.411], ["Si", "4c", 0, 0.5, 0], ["Si", "8i", 0.1849, 0.1849, 0.7035]], "relaxed_in": "r²SCAN", "starting_structure": "a calculated one from the Alexandria database"}, "ground_state": {"method": "r²SCAN", "program": "dft", "energy_above_hull_meV_per_atom": 164, "magnetic_order": "antiferromagnetic"}, "notes_on_the_results": {"notes": ["Every transition is moved up by 0.03 eV, which makes the least direct gap 0.24 eV, as in HSE06. The band gap in HSE06 is 0.20 eV, and without phonons nothing is absorbed between the two.", "The transition across r²SCAN's least direct gap is weak: its Kane energy 2|p|²/m is 0.04 eV, as a mean over polarisations (0.05 across c and 0.00 along c). The first transition at that point whose mean Kane energy is 1 eV or more lies 2.29 eV higher.", "Some polarisation reaches 1 per μm at 0.25 eV, and at 0.39 eV all of them do, a spread of 0.14 eV. By axis, it is first reached at 0.26 eV across c and 0.39 eV along c.", "Up to 7 eV, the mean ε₂, smoothed by 0.1 eV, has peaks of 19 at 0.7 eV, 21 at 1.6 eV and 20 at 3.0 eV.", "Light of 589 nm lies above the direct gap, so the index there is the real part of a complex one, which we haven't tested and which can change fast with the wavelength. The mean index rises by 0.2546 from 656 to 486 nm, for an Abbe number of 12.1, which doesn't count, since the crystal absorbs at or near those wavelengths.", "Sunlight (AM1.5G) offers 69.0 mA/cm² above the band gap of 0.20 eV, of which a film 500 nm thick on a mirror, with no reflection at its front, absorbs 68.8. With only the radiative loss of a perfect absorber with that gap, a film's efficiency would be 1.5%.", "The order of its spins splits polarisations that the given structure makes alike, so the spread of the onsets is unsure, and the birefringence may owe something to that order.", "The remaining notes are on the crystal's structure and ground state.", "In its magnetic order, a distortion strains the crystal by up to 0.4% and shifts atoms by up to 0.06 Å, which is averaged out in the structure that is given.", "Calculated moments can open a gap as narrow as this crystal's in one that is really a metal, as r²SCAN's do in TaSe₂, though a real gap may also be wider."]}, "run_times": {"this_property": ["HSE06 single point with band energies, 4 runs (22 atoms, 24 k-points, spin-polarised): from 1.8 min (bands at 7 k-points) to 2.9 min (bands at 10 k-points) on 16 vCPUs (Intel Xeon), summing to 9.6 min.", "HSE06 single point (22 atoms, 24 k-points, spin-polarised): 70 s on 16 vCPUs (Intel Xeon).", "r²SCAN single point with independent-particle optics (22 atoms, 144 k-points, 72-point k-mesh for the optics, 214 bands, k·p interpolation between the k-points, spin-polarised): 3.0 min on 16 vCPUs (Intel Xeon).", "r²SCAN single point with independent-particle optics (22 atoms, 144 k-points, 1 k-point for the optics, 76 empty bands, spin-polarised): 2.9 min on 16 vCPUs (Intel Xeon).", "Together these used 4.5 vCPU-hours."]}}